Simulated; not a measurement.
{"formula": "RbC4N5", "space_group": "P2_1/c", "property": "electronic permittivity and Born charges", "method": {"name": "HSE06 perturbation theory, with the ions held, on the structure from r²SCAN", "program": "dft", "known_error": "In our tests of HSE06 on 19 crystals without moments, the electronic permittivity was typically 2% from the measured one, and at worst 35% too low."}, "notes": ["The indices and the reflectance, at normal incidence, hold well below the gap and above the vibrations, and the polarisability is by Clausius and Mossotti's relation. A single permittivity is a mean over directions, and the single index and the reflectance follow from the mean electronic permittivity. The principal indices are listed lowest first, and the birefringence is their spread.", "Tensors have x along a and y in the plane of a and b, and a Born tensor is that of the atom at its site's listed position, with a row for each direction of the field. An element's sites are numbered in the structure's order.", "The structure's stability wasn't tested in HSE06.", "The remaining notes are on the crystal's structure and ground state.", "The gap in r²SCAN is typically 20 to 30% too narrow, by our tests."], "values": {"electronic_permittivity": 2.35, "refractive_index": 1.53, "principal_refractive_indices": [1.373, 1.606, 1.61], "birefringence": 0.237, "reflectance_below_the_gap": 0.044, "electronic_polarisability_Å3_per_formula_unit": 12.8, "electronic_permittivity_tensor": [[2.41, 0, 0.3], [0, 2.59, 0], [0.3, 0, 2.05]], "born_charges_e": [{"site": "Rb", "mean": 1.39, "tensor": [[1.44, 0.01, 0.09], [-0.08, 1.54, 0.09], [0.18, 0, 1.19]]}, {"site": "C1", "mean": 0.53, "tensor": [[0.17, 0.18, -0.06], [0.03, 1.17, -0.02], [-0.08, 0.02, 0.27]]}, {"site": "C2", "mean": 0.08, "tensor": [[0.42, 0.02, 0.14], [0.19, -0.41, 0.11], [0.13, 0.04, 0.24]]}, {"site": "C3", "mean": 0.01, "tensor": [[-0.28, -0.29, -0.23], [-0.14, 0.32, -0.1], [-0.22, -0.16, -0.01]]}, {"site": "C4", "mean": 0.52, "tensor": [[0.94, -0.18, 0.36], [0.01, 0.1, 0.02], [0.32, -0.1, 0.53]]}, {"site": "N1", "mean": -0.37, "tensor": [[-0.64, -0.09, -0.15], [-0.23, -0.08, -0.14], [-0.17, -0.11, -0.4]]}, {"site": "N2", "mean": -0.4, "tensor": [[-0.4, -0.16, 0.03], [-0.11, -0.46, -0.05], [0, -0.13, -0.34]]}, {"site": "N3", "mean": -0.7, "tensor": [[-0.49, 0.09, 0.03], [0.05, -1.09, -0.03], [-0.01, 0.01, -0.52]]}, {"site": "N4", "mean": -0.37, "tensor": [[-0.18, 0.33, 0.04], [0.15, -0.65, 0.08], [0.06, 0.16, -0.27]]}, {"site": "N5", "mean": -0.69, "tensor": [[-0.97, -0.06, -0.24], [0.01, -0.44, 0], [-0.22, -0.09, -0.67]]}]}, "structure": {"cell": {"a": 9.424, "b": 10.64, "c": 7.069, "beta": 102.88}, "sites": [["Rb", "4e", 0.1806, 0.1486, 0.4316], ["C", "4e", 0.1922, 0.5445, 0.4852], ["C", "4e", 0.1938, 0.6764, 0.4755], ["C", "4e", 0.3075, 0.7396, 0.0478], ["C", "4e", 0.4516, 0.7367, 0.6467], ["N", "4e", 0.0765, 0.7458, 0.3923], ["N", "4e", 0.1169, 0.6346, 0.9139], ["N", "4e", 0.192, 0.064, 0.9955], ["N", "4e", 0.2548, 0.6224, 0.0066], ["N", "4e", 0.4297, 0.2182, 0.7711]], "relaxed_in": "r²SCAN", "starting_structure": "a measured one from the Crystallography Open Database"}, "ground_state": {"method": "r²SCAN", "program": "dft", "energy_above_hull_meV_per_atom": 294, "magnetic_order": "none"}, "run_times": {"this_property": ["HSE06 single point (40 atoms, 4 k-points): 13 s on 16 vCPUs (AMD EPYC).", "HSE06 DFPT permittivity and Born charges with their ground state (40 atoms, 4 k-points, further k-points of its own for the field's response): 4.7 min on 16 vCPUs (Intel Xeon).", "Together these used 78 vCPU-minutes."]}}